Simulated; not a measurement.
{"formula": "V6CrAl", "space_group": "Amm2", "property": "altermagnetism and spin splitting", "method": {"name": "r²SCAN", "program": "dft", "known_error": "Its classing of a given order agreed with a second analysis for all 137 antiferromagnets in our tests, so it is as sure as the calculated order and structure."}, "notes": ["The remaining notes are on the crystal's structure and ground state.", "r²SCAN puts the magnetic metals Cr, Fe and Co too low in energy beside many of their compounds, so one that has been made can seem unstable, most of all where that element is among its competing phases."], "caution": "The crystal's structure or ground state is in some doubt; see the notes after the results.", "structure": {"cell": {"a": 4.149, "b": 5.977, "c": 8.527}, "sites": [["V", "2a", 0, 0, 0], ["V", "2b", 0.5, 0, 0.2568], ["V", "4d", 0, 0.2293, 0.2584], ["V", "4e", 0.5, 0.2438, 0.5065], ["Cr", "2a", 0, 0, 0.516], ["Al", "2b", 0.5, 0, 0.7593]], "relaxed_in": "r²SCAN", "starting_structure": "a calculated one from the Alexandria database"}, "values": {"is_altermagnet": false, "largest_spin_moment_within_a_sphere_μB": 0.65}, "ground_state": {"method": "r²SCAN", "program": "dft", "energy_above_hull_meV_per_atom": 76, "magnetic_order": "antiferromagnetic", "kind_of_order_is_decided_in_this_method": false}, "notes_on_the_results": {"notes": ["In the calculated order, spins are opposed in all of the Cr–V4 pairs at 2.54 Å and in all of the V1–V4 pairs at 2.58 Å. An element's sites are numbered as they come in the structure. The real crystal's pattern can be another.", "It isn't an altermagnet, since a translation takes one spin's atoms to the other's, which makes the two spins' bands the same at every k-point. None of the orders that were searched is one.", "The remaining notes are on the crystal's structure and ground state.", "Another structure of this formula, one from Alexandria in space group Pm-3, lies 13 meV per atom below the crystal.", "The magnetic order is undecided, since the lowest states are too close to rank with confidence. DFT often gives a metal weak moments that the real one lacks, so this one's may not be real."]}}